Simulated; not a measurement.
{"formula": "Mg2RhAg2", "space_group": "Cmmm", "property": "relaxed structure and formation energy", "method": {"name": "r²SCAN", "program": "dft", "known_error": "On alloys and other crystals with few anions or none in our tests, it missed measured formation enthalpies by 0.05 eV per atom and volumes by 1.5% on average. Its competing phases and elements may have used any of our builds. Put on one zero, their energies agreed within 0.13 meV per atom in nine of ten, but about one magnetic run in fifty ended in another state."}, "notes": ["A learned potential took the relaxation's first steps, and DFT finished it. No distortion of lower symmetry was looked for, except any that an order of spins or orbitals brings, so the crystal may be unstable against one.", "The hull is built from a list of measured and predicted phases of these elements, in the same method. Most of those were relaxed by a learned potential and then loosely by DFT, which in a few left the potential's cell as it was.", "In our tests the cohesive energies of 22 transition metals missed by 0.4 eV per atom on average, and a compound carries its elements' errors in proportion.", "The states at the Fermi level are averaged over about 0.1 eV.", "The formation energy is relative to hcp Mg, fcc Rh and fcc Ag.", "Our list of phases has no other structure of this formula, so none was compared."], "values": {"formation_energy_eV_per_atom": -0.24, "energy_above_hull_meV_per_atom": 74, "cohesive_energy_eV_per_atom": 3.16, "band_gap_eV": 0.0, "states_at_fermi_level_per_eV_per_atom": 0.26, "unenhanced_sommerfeld_coefficient_mJ_per_K2_per_mol_of_atoms": 0.61, "density_g_per_cm3": 7.11, "volume_Å3_per_atom": 17.15, "magnetic_order": "none", "dimensions_of_bonding": 3, "is_polar": false, "nearest_neighbours_Å": {"Mg–Rh": 2.66, "Ag–Ag": 2.78}, "neighbours": {"Mg": "4 Rh at 2.66 Å, 4 Ag at 2.82 Å and 5 Mg (1 at 2.91, 2 at 3.12 and 2 at 3.17 Å)", "Rh": "8 Mg at 2.66 Å, 4 Rh (2 at 3.12 and 2 at 3.17 Å) and 2 Ag at 3.19 Å", "Ag": "6 Ag (2 at 2.78, 2 at 3.12 and 2 at 3.17 Å), 4 Mg at 2.82 Å and 1 Rh at 3.19 Å"}, "lowest_mixture_of_other_formulas": [{"formula": "Mg3Rh2Ag", "space_group": "Cmmm", "share_of_atoms": 0.6, "formation_energy_eV_per_atom": -0.437, "structure_is_from": "Alexandria"}, {"formula": "MgAg3", "space_group": "Cmcm", "share_of_atoms": 0.4, "formation_energy_eV_per_atom": -0.13, "structure_is_by_analogy": true}], "energy_above_that_mixture_meV_per_atom": 74}, "structure": {"cell": {"a": 3.173, "b": 17.311, "c": 3.123}, "sites": [["Mg", "4i", 0, 0.084, 0], ["Rh", "2c", 0.5, 0, 0.5], ["Ag", "4j", 0, 0.3158, 0.5]], "relaxed_in": "r²SCAN", "before_relaxation": {"source": "a calculated one from the Alexandria database", "space_group": "Cmmm", "cell": {"a": 3.192, "b": 17.488, "c": 3.16}, "sites": [["Mg", "4i", 0, 0.0844, 0], ["Rh", "2c", 0.5, 0, 0.5], ["Ag", "4j", 0, 0.3162, 0.5]]}}, "notes_on_the_results": {"notes": ["No lower state came from starting with parallel spins."]}, "run_times": {"relaxation_and_ground_state": ["The learned potential PET-MAD, first guess at the structure, which DFT may not use (5 atoms): 16 s on 4 vCPUs (AMD EPYC).", "r²SCAN single point, 5 runs (5 atoms): from 5 s (384 k-points, light settings) to 14 s (1,056 k-points) on 4 vCPUs (AMD EPYC), summing to 49 s.", "r²SCAN relaxation (5 atoms, 480 k-points, 5 steps): 16 s on 4 vCPUs (AMD EPYC).", "r²SCAN relaxation (5 atoms, 1,056 k-points, 4 steps): 10 s on 16 vCPUs (AMD EPYC).", "r²SCAN single point with band energies (5 atoms, 528 k-points, bands at 418 k-points): 17 s on 4 vCPUs (AMD EPYC).", "Together these used 9.2 vCPU-minutes."]}}